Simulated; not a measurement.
{"formula": "AgCuCdSnSe4", "space_group": "I-4", "property": "dielectric response", "method": {"name": "r²SCAN perturbation theory for the field, and r²SCAN+rVV10 finite displacements for the vibrations, at 0 K", "program": "dft", "known_error": "In our tests against measurements, in r²SCAN, electronic permittivities were typically 5% off (81 crystals)."}, "notes": ["HSE06, or a U, can also open a gap in a crystal that is really a metal, and an insulator's response then doesn't apply to it.", "The remaining notes are on the crystal's structure and ground state.", "The ground state's two gaps alone don't show whether spin–orbit coupling has inverted the bands.", "r²SCAN+rVV10 puts Cu's and Ag's filled d levels too high, so such a compound's gap is typically 0.6 to 1.1 eV too narrow, and can close."], "structure": {"cell": {"a": 5.824, "c": 12.162}, "sites": [["Ag", "2a", 0, 0, 0], ["Cu", "2c", 0, 0.5, 0.25], ["Cd", "2b", 0, 0, 0.5], ["Sn", "2d", 0, 0.5, 0.75], ["Se", "8g", 0.2362, 0.2599, 0.1341]], "relaxed_in": "r²SCAN+rVV10", "starting_structure": "a calculated one from the Open Quantum Materials Database"}, "values": {"static_permittivity": null, "electronic_permittivity": null, "ionic_permittivity": null, "refractive_index": null, "principal_refractive_indices": null, "birefringence": null, "reflectance_below_the_gap": null, "electronic_polarisability_Å3_per_formula_unit": null, "static_permittivity_tensor": null, "electronic_permittivity_tensor": null, "born_charges_e": null, "infrared_active_frequencies_cm-1": null, "permittivity_that_each_adds": null, "other_optical_frequencies_cm-1": null, "highest_polar_longitudinal_frequency_cm-1": null}, "ground_state": {"method": "r²SCAN+rVV10", "program": "dft", "energy_above_hull_meV_per_atom": 24, "magnetic_order": "none"}, "notes_on_the_results": {"notes": ["No permittivity is given. In r²SCAN+rVV10 the crystal has no gap, so it screens a steady field completely.", "The crystal has no gap in r²SCAN+rVV10, and a separate run found one of 0.61 eV in HSE06. Band gap in HSE06, with spin–orbit coupling: 0.52 eV, against 0.61 eV without it."]}}